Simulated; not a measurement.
{"formula": "Na2C6O4Br2·4H2O", "space_group": "P-1", "property": "Bader charges", "method": {"name": "r²SCAN+rVV10, with Bader's analysis of the density", "program": "our DFT code", "known_error": "In our tests on over 100 crystals, our DFT code's and VASP's mean charges of an element differed by 0.01 e in the median, and by about 0.3 e at most, in perchlorates, where our DFT code's match a calculation with all the electrons."}, "notes": ["Sites are numbered by element in the order of the structure's list, and are given only where an element's atoms differ by 0.05 e or more.", "A Bader charge is not an oxidation state: in a salt it's usually smaller, and in an alloy it also counts how the atoms share the space.", "Our own script averages the atoms' charges, and gives any maximum of the density on a bond between two like atoms of a non-metal or metalloid to those atoms.", "The remaining notes are on the crystal's structure and ground state.", "The gap in r²SCAN+rVV10 is typically 20 to 30% too narrow, by our tests."], "values": {"mean_charges_e": {"Na": 0.9, "H": 0.62, "C": 0.58, "O": -1.24, "Br": -0.11}, "charges_of_unlike_sites_e": {"H1": 0.62, "H2": 0.62, "H3": 0.61, "H4": 0.63, "H5": 0.62, "H6": 0.63, "H7": 0.58, "H8": 0.62, "C1": -0.12, "C2": 0.92, "C3": 0.93, "C4": 0.94, "C5": -0.13, "C6": 0.91, "O1": -1.26, "O2": -1.28, "O3": -1.24, "O4": -1.23, "O5": -1.23, "O6": -1.24, "O7": -1.26, "O8": -1.23}, "mean_basin_volumes_Å3": {"Na": 8.5, "H": 2.0, "C": 8.2, "O": 17.5, "Br": 31.8}}, "structure": {"cell": {"a": 7.809, "b": 8.636, "c": 9.81, "alpha": 108.17, "beta": 111.77, "gamma": 93.84}, "sites": [["Na", "2i", 0.1468, 0.1491, 0.0014], ["Na", "2i", 0.3005, 0.0356, 0.6904], ["H", "2i", 0.0422, 0.8561, 0.3189], ["H", "2i", 0.0729, 0.0393, 0.342], ["H", "2i", 0.1769, 0.81, 0.905], ["H", "2i", 0.243, 0.8773, 0.0896], ["H", "2i", 0.3545, 0.8911, 0.3513], ["H", "2i", 0.3577, 0.0578, 0.3207], ["H", "2i", 0.4766, 0.289, 0.9861], ["H", "2i", 0.466, 0.8295, 0.9275], ["C", "2i", 0.2564, 0.518, 0.3601], ["C", "2i", 0.2488, 0.6587, 0.4747], ["C", "2i", 0.2667, 0.3627, 0.3753], ["C", "2i", 0.258, 0.3434, 0.524], ["C", "2i", 0.2539, 0.4859, 0.6399], ["C", "2i", 0.2557, 0.6434, 0.6292], ["O", "2i", 0.0193, 0.0649, 0.7242], ["O", "2i", 0.1446, 0.8729, 0.9897], ["O", "2i", 0.2378, 0.7984, 0.4634], ["O", "2i", 0.2789, 0.2364, 0.2771], ["O", "2i", 0.2537, 0.2012, 0.5295], ["O", "2i", 0.2594, 0.7746, 0.7331], ["O", "2i", 0.3945, 0.9497, 0.2946], ["O", "2i", 0.4365, 0.1768, 0.9782], ["Br", "2i", 0.2467, 0.5386, 0.1706], ["Br", "2i", 0.2425, 0.46, 0.8218]], "relaxed_in": "r²SCAN+rVV10", "starting_structure": "a measured one from the Crystallography Open Database"}, "ground_state": {"method": "r²SCAN+rVV10", "program": "our DFT code", "energy_above_hull_meV_per_atom": 187, "magnetic_order": "none"}, "notes_on_the_results": {"notes": ["The remaining notes are on the crystal's structure and ground state.", "Its volume ends 6% smaller than in the measured structure from which it began. The calculation leaves out thermal and zero-point expansion."]}, "run_times": {"this_property": ["Our DFT code, r²SCAN+rVV10 single point with Bader charges (52 atoms, 80 k-points): 38 s on 16 vCPUs (AMD EPYC)."]}}